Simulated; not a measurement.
{"formula": "Th2S3", "space_group": "Pnma", "property": "electric field gradients and quadrupole couplings", "method": {"name": "r²SCAN", "program": "dft", "known_error": "In our tests on 74 crystals, none a known magnet or with a U, 83 quadrupole couplings lay typically 10% from the measured ones, but small ones can be far off, and in four salts with nearly degenerate d orbitals Fe's Mössbauer splittings were mostly 1.6 to 3 times too large."}, "notes": ["The gradients are for atoms at rest. Vzz is the tensor's principal value of largest size. A coupling is the size of eQVzz/h, for the isotope's tabulated quadrupole moment Q (Stone, IAEA, INDC(NDS)-0833, 2021). A site's number counts its element's sites in the structure's order.", "Spin–orbit coupling is left out, which can move the gradients at and beside Th. In our tests it moved some heavy elements' by next to nothing, and Bi's in Bi₂Se₃ by over half.", "We haven't compared a gradient at Th1 and Th2 with measurement, so the known error doesn't cover it.", "The gradients are those of the magnetic state, whose order, uneven filling of the orbitals or slight distortion can give a site a gradient or an asymmetry that the structure's symmetry forbids. Where it makes a site's atoms differ, the largest is given. An NQR line leaves out the hyperfine field of that order, which would split it."], "caution": "Some of these results are doubtful; see the notes after them.", "structure": {"cell": {"a": 10.877, "b": 3.932, "c": 10.982}, "sites": [["Th", "4c", 0.0186, 0.25, 0.1836], ["Th", "4c", 0.1955, 0.25, 0.5142], ["S", "4c", 0.1243, 0.25, 0.9444], ["S", "4c", 0.2812, 0.25, 0.2021], ["S", "4c", 0.447, 0.25, 0.8763]], "relaxed_in": "r²SCAN", "starting_structure": "a calculated one from the Materials Project"}, "values": {"sites": {"Th1": {"Vzz_1e21_V_per_m2": -7.75, "asymmetry": 1.0, "isotope": "229Th", "quadrupole_coupling_size_MHz": 582, "highest_NQR_line_MHz": 154}, "Th2": {"Vzz_1e21_V_per_m2": -13.3, "asymmetry": 0.73, "isotope": "229Th", "quadrupole_coupling_size_MHz": 1000, "highest_NQR_line_MHz": 276}, "S1": {"Vzz_1e21_V_per_m2": -2.26, "asymmetry": 0.19, "Vzz_axis": "towards a neighbouring Th", "isotope": "33S", "quadrupole_coupling_size_MHz": 3.79, "highest_NQR_line_MHz": 1.91}, "S2": {"Vzz_1e21_V_per_m2": 2.07, "asymmetry": 0.25, "Vzz_axis": "at 50° to its shortest bond (to Th)", "isotope": "33S", "quadrupole_coupling_size_MHz": 3.47, "highest_NQR_line_MHz": 1.75}, "S3": {"Vzz_1e21_V_per_m2": -1.57, "asymmetry": 0.25, "Vzz_axis": "towards a neighbouring Th", "isotope": "33S", "quadrupole_coupling_size_MHz": 2.64, "highest_NQR_line_MHz": 1.33}}}, "ground_state": {"method": "r²SCAN", "program": "dft", "energy_above_hull_meV_per_atom": 0, "magnetic_order": "ferromagnetic", "kind_of_order_is_decided_in_this_method": false}, "notes_on_the_results": {"notes": ["By Löwdin's projections, S1's p orbital along the axis of Vzz holds 1.56 electrons, and the two across it 1.49 each on average; S2's p orbital along the axis of Vzz holds 1.52 electrons, and the two across it 1.54 each on average; S3's p orbital along the axis of Vzz holds 1.57 electrons, and the two across it 1.52 each on average. These counts move charge from anions to cations, so they compare only between sites with like neighbours, and to about 0.03 electron. In our tests an imbalance of under 0.2 electron followed the gradient poorly.", "At Th1 and Th2, a coarser mesh of k-points may change the gradient by up to a quarter, or by 0.04 × 10²¹ V/m² where it is small.", "Where the asymmetry is near 1, Vzz's sign and axis say little.", "The remaining notes are on the crystal's structure and ground state.", "Learned potentials relaxed some other structures of this formula and put them higher, and DFT didn't calculate them, so one may still be lower.", "The magnetic order is undecided, since the lowest states are too close to rank with confidence. DFT often gives a metal weak moments that the real one lacks, so this one's may not be real."]}, "run_times": {"this_property": ["r²SCAN single point with electric field gradients, 2 runs (20 atoms, spin-polarised): 61 s (216 k-points) and 99 s (400 k-points) on 16 vCPUs (AMD EPYC).", "r²SCAN single point (20 atoms, 216 k-points, spin-polarised): 74 s on 16 vCPUs (AMD EPYC).", "Together these used 62 vCPU-minutes."]}}